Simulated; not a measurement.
{"formula": "Al2Si2O5(OH)4", "space_group": "Cc", "property": "band gap", "method": {"name": "HSE06, without phonons or spin–orbit coupling, but for the values that name the coupling", "program": "dft"}, "notes": ["HSE06's band edges were sought on its k-mesh, at points where the ground state's bands lie at or near their edges, and where its own levels pointed to a narrower gap. So a place that symmetry doesn't fix is usually taken from those bands, and is only rough.", "Coordinates of k are in the reciprocal axes of the conventional cell."], "values": {"band_gap_eV": 7.14, "gap_type": "indirect", "valence_top_at": "near k = (0, 0.4, 0)", "conduction_bottom_at": "Γ", "least_direct_gap_eV": 7.23, "least_direct_gap_at": "Γ", "band_gap_with_spin_orbit_eV": 7.14}, "structure": {"cell": {"a": 8.837, "b": 5.125, "c": 14.429, "beta": 98.96}, "sites": [["Al", "4a", 0, 0.0771, 0], ["Al", "4a", 0.1638, 0.4172, 0.5001], ["H", "4a", 0.0525, 0.4032, 0.1331], ["H", "4a", 0.2616, 0.0188, 0.5859], ["H", "4a", 0.3701, 0.4247, 0.1318], ["H", "4a", 0.4054, 0.1765, 0.9193], ["Si", "4a", 0.1009, 0.2414, 0.8079], ["Si", "4a", 0.2717, 0.2716, 0.3091], ["O", "4a", 0.0014, 0.2311, 0.4253], ["O", "4a", 0.0345, 0.3928, 0.0655], ["O", "4a", 0.1171, 0.2704, 0.9202], ["O", "4a", 0.1484, 0.5135, 0.7617], ["O", "4a", 0.1648, 0.1049, 0.5673], ["O", "4a", 0.21, -0.0153, 0.278], ["O", "4a", 0.3097, 0.3055, 0.4211], ["O", "4a", 0.3483, 0.4545, 0.0651], ["O", "4a", 0.4247, 0.3168, 0.261]], "relaxed_in": "r²SCAN+rVV10", "starting_structure": "a measured one from the Crystallography Open Database"}, "ground_state": {"method": "r²SCAN+rVV10", "program": "dft", "energy_above_hull_meV_per_atom": 9, "band_gap_eV": 5.84, "magnetic_order": "none"}, "notes_on_the_results": {"notes": ["Spin–orbit coupling doesn't change the gap in r²SCAN on this structure, and so is taken not to change HSE06's."], "on_the_method": {"known_error": "In our tests on 19 crystals other than halides to which it gave over 6 eV, HSE06 missed the measured gap, mostly an edge of absorption, by 0.65 eV on average, and was usually too narrow."}}, "run_times": {"this_property": ["HSE06 single point with band energies (34 atoms, 15 k-points, bands at 6 k-points): 21 s on 16 vCPUs (AMD EPYC).", "r²SCAN single point (34 atoms, 30 k-points): 18 s on 4 vCPUs (AMD EPYC).", "r²SCAN single point (34 atoms, 120 k-points): 18 s on 16 vCPUs (AMD EPYC).", "r²SCAN single point with band energies, 2 runs (34 atoms, 30 k-points): 8 s (bands at 25 k-points) and 22 s (bands at 78 k-points) on 16 vCPUs (AMD EPYC).", "r²SCAN+SOC single point with band energies (34 atoms, 30 k-points, with a search for the band edges over many further k-points): 2.2 min on 16 vCPUs (AMD EPYC).", "Together these used 55 vCPU-minutes.", "Of these, the runs added for a study of the band edges with spin–orbit coupling (methods run: r²SCAN, r²SCAN+SOC) used 50 vCPU-minutes.", "A calculation may also rest on runs that weren't added for it."]}}